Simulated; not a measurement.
{"formula": "CaMnC", "space_group": "P4/nmm", "property": "orbital make-up of the electronic states", "method": {"name": "r²SCAN+rVV10, with Löwdin's projections of the states", "program": "our DFT code", "known_error": "In our tests on 61 crystals, our DFT code and VASP agreed within 0.05 eV on a centre and 1 point on a share nine times in ten, but another choice of orbitals often changes a share by 10 to 60% of itself, and typically moves a centre by 0.1 eV, or by 0.3 for an early metal's d and 0.7 for a metal's p."}, "notes": ["Our DFT code projects the states on free atoms' orbitals, made orthogonal by Löwdin's method, and our own script averages over energy, so counts and shares are approximate.", "A shell's centre is the mean energy of the middle 80% of its filled states, over all its element's atoms, and its marks are the means around their 10% and 90% points. Its count includes its share of the bonds, so a formally empty shell has one too.", "Energies are from the Fermi level, and states are counted down to −12 eV, or −17 for C 2p. A shell may have gaps between its marks, so its centre is a mean and needn't be a level. Weight in a distant band can pull a mark far out, and the centre too.", "Densities of states are of both spins, and are converged to about 5%, except beside narrow peaks and in dips. Those at the Fermi level are averaged over about 0.1 eV, so beside a steep edge they take in its tail.", "The rest of the states lies in shells that aren't named, such as most elements' outer s, or in no orbital, as between the atoms. Most metals' empty p shells aren't projected on, so their neighbours' counts and shares take in part of that weight.", "The empty d shell of Ca is projected on for the shares, and not for the counts.", "The d shell of Ca is wide enough to take in part of the neighbours' states, so its weight at the Fermi level can be too high.", "The remaining notes are on the crystal's structure and ground state.", "r²SCAN+rVV10 can give a metal moments that are too large, or that the real one lacks, and can choose the wrong order."], "structure": {"origin_choice": 2, "cell": {"a": 3.407, "c": 8.379}, "sites": [["Ca", "2c", 0.25, 0.25, 0.3012], ["Mn", "2a", 0.75, 0.25, 0], ["C", "2c", 0.25, 0.25, 0.874]], "relaxed_in": "r²SCAN+rVV10", "starting_structure": "a calculated one from the Open Quantum Materials Database"}, "values": {"filled_shells": {"Mn 3d": {"electrons_per_atom": 5.8, "centre_eV": -2.85, "lower_mark_eV": -5.8, "upper_mark_eV": -0.8}, "C 2p": {"electrons_per_atom": 3.7, "centre_eV": -4.03, "lower_mark_eV": -5.6, "upper_mark_eV": -1.9}}, "states_at_the_fermi_level_per_eV_per_atom": 0.25, "mean_states_per_eV_per_atom_in_ranges_from_the_fermi_level": {"−1.5 to 0 eV": 0.56, "−0.3 to 0 eV": 0.28, "0 to 0.3 eV": 0.33, "0 to 1.5 eV": 0.64}, "shares_at_the_fermi_level_percent": {"Mn 3d": 56, "Ca 3d": 24, "C 2p": 12, "the rest": 8}, "states_at_the_fermi_level_per_eV_per_atom_of_its_element": {"Ca 3d": 0.18, "Mn 3d": 0.41, "C 2p": 0.09}}, "ground_state": {"method": "r²SCAN+rVV10", "program": "our DFT code", "energy_above_hull_meV_per_atom": 44, "magnetic_order": "antiferromagnetic"}, "notes_on_the_results": {"notes": ["Within 1.5 eV of the Fermi level the density of states, per eV and atom and averaged over about 0.1 eV, is highest (1.23) at +1.45 eV. Within 1.5 eV of the Fermi level it is lowest (0.24) at −0.05 eV."]}, "run_times": {"this_property": ["Our DFT code, r²SCAN+rVV10 single point with density of states, 2 runs (12 atoms, 300 k-points, 1,444-point k-mesh for the density of states, spin-polarised): 32 to 35 s each on 16 vCPUs (AMD EPYC).", "Of these, the runs added for the analysis of the shells (methods run: r²SCAN+rVV10) used 8.5 vCPU-minutes.", "Of these, the runs added for the analysis of the Fermi level (methods run: r²SCAN+rVV10) used 9.3 vCPU-minutes.", "A calculation may also rest on runs that weren't added for it."]}}